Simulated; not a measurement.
{"formula": "YAu2(SO4)4", "space_group": "C2/m", "property": "band gap and magnetic moments under pressure", "method": {"name": "r²SCAN, from cells of slightly less and more volume with the shape and atoms relaxed, at 0 K", "program": "dft", "known_error": "In our tests of r²SCAN on nine mostly stiff crystals without moments, the gap's dE/d ln V was on average 1.0 eV from the measured one and its dE/dP 7 meV per GPa, though a soft crystal's error per GPa can be many times that, and those tests say nothing of a magnet's slopes."}, "notes": ["The slopes leave out spin–orbit coupling, which can change them.", "The remaining notes are on the crystal's structure and ground state.", "r²SCAN can choose the wrong magnetic order, or give one to a crystal that really has none."], "caution": "Some of these results are doubtful; see the notes after them.", "structure": {"cell": {"a": 8.845, "b": 8.86, "c": 8.578, "beta": 108.41}, "sites": [["Y", "2a", 0, 0, 0], ["Au", "2c", 0, 0, 0.5], ["Au", "2d", 0, 0.5, 0.5], ["S", "8j", 0.1724, 0.2509, 0.7435], ["O", "8j", 0.0238, 0.3496, 0.6801], ["O", "8j", 0.1409, 0.1581, 0.8699], ["O", "8j", 0.1873, 0.1582, 0.605], ["O", "8j", 0.1863, 0.1548, 0.1968]], "relaxed_in": "r²SCAN", "starting_structure": "a guess, made by putting other elements into another crystal's structure, and relaxing or resizing it with learned potentials"}, "values": {"gap_slope_with_pressure_meV_per_GPa": -1.8, "gap_slope_with_log_volume_eV": 0.07, "least_direct_gap_slope_with_log_volume_eV": 0.2, "log_moment_slope_with_log_volume": null, "hydrostatic_bulk_modulus_GPa": 37.6}, "ground_state": {"method": "r²SCAN", "program": "dft", "energy_above_hull_meV_per_atom": 16, "band_gap_eV": 0.78, "band_gap_with_spin_orbit_eV": 0.74, "magnetic_order": "ferromagnetic", "kind_of_order_is_decided_in_this_method": false}, "notes_on_the_results": {"notes": ["With 2% less and more volume (steps of 0.02 in ln V), and the shape and atoms relaxed, in the same magnetic order, the pressure changes by +0.81 and −0.69 GPa, which is a bulk modulus of 37.6 GPa. Each 1% of volume changes a by 0.46%, b by 0.10% and c by 0.65%, and the angles too.", "The r²SCAN gap changes by −3 meV when squeezed and by 0 meV when stretched, so dE/d ln V is 0.07 eV and dE/dP is −1.8 meV per GPa. The two sides differ, so that slope is rough.", "The least direct gap changes by −5 meV when squeezed and by +4 meV when stretched, so its dE/d ln V is 0.20 eV and its dE/dP is −5.4 meV per GPa.", "The moments are too weak for a slope, at 0.050 μB per atom. From the squeezed cell to the stretched one, the integral of the spin density's size is 0.050, 0.050 and 0.050 μB per atom.", "A slope of under 1 eV in the volume is within the method's error, so even its sign is unsure.", "The remaining notes are on the crystal's structure and ground state.", "The magnetic order is undecided, since the lowest states are too close to rank with confidence.", "The gap depends on the order: in r²SCAN and on the same k-points, another state, with opposed spins and no net moment, has a gap that is 0.08 eV wider.", "Without a U, the gap in r²SCAN of a compound with moments on an open d shell can be several times too narrow."]}, "run_times": {"this_property": ["r²SCAN relaxation in a fixed cell, 9 runs (23 atoms, 147 k-points, spin-polarised): from 29 s (2 steps) to 80 s (7 steps) on 16 vCPUs (AMD EPYC), summing to 7.4 min.", "r²SCAN single point with band energies, 3 runs (23 atoms, 147 k-points, spin-polarised): from 25 s (bands at 45 k-points) to 33 s (bands at 62 k-points) on 16 vCPUs (AMD EPYC), summing to 89 s.", "Together these used 2.4 vCPU-hours."]}}